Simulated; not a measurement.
{"material": "amorphous SiO₂/largely crystalline HfO₂ with an oxide layer of 75% Sr and 25% Ti", "family": "dipole layers between amorphous silica and largely crystalline hafnia", "design": {"dopant": "Ti", "codopant": "Sr", "share": 75}, "added_cations_1e14_per_cm2": {"Sr": 5.44, "Ti": 1.81}, "method": "Learned potentials made this structure. NEP89 quenched the two films, and PET-MAD relaxed them, and then, with every mass set to 25 u, melted the middle of the stack at 5000 K, held it at 3200 K for 4.5 ps, cooled it to 1400 K in 9 ps and then to 100 K, and relaxed it. r²SCAN at 500 eV (PAW, Γ point, dipole correction) then relaxed it for up to 12 steps, towards 0.12 eV/Å. Atoms tagged 0 stayed where the potentials put them, and those tagged 2 moved as one body. The undoped stacks' and crystalline oxides' values were calculated beforehand in the DFT code, with the same PAW files. A threshold shift is the vacuum step of a blank, which is the same stack with a layer of HfO₂, less this stack's.", "check_against_measurements": "This method missed its check: for six elements, differences between mean shifts were 0.32 V off, where 0.25 was allowed and predicting no change gives 0.44. That supports a large change's direction, and not its size. The other quantities are unchecked. Measured with Sr alone, in other stacks: the most negative of five caps of unknown dose (Kirsch et al., Applied Physics Letters, 2008), whose shifts were 0.25 to 0.6 V in size (Sivasubramani et al., VLSI Symposium 2007). Measured with Ti alone, in other stacks: about +0.25 V for 1 nm of its oxide (Maeng et al., Applied Physics Letters 96, 082905, 2010).", "limits": "There is no silicon channel, gate metal or fixed charge, and the layer was put at the interface by hand. The potentials have no explicit long-range electrostatics. PET-MAD's energies favour large dipoles more than r²SCAN's do, so it probably exaggerates differences between layers. The slab's free faces can set its gap. The melt's height is fixed by an assumed volume for each oxide, which the added thickness mostly repeats.", "note": "This is one small glass. Its step scatters from glass to glass by 0.6 to 1.2 V, depending on the layer, so only the mean of many is a prediction. A state's shares are as the DFT code divides it among the atoms, and another division would give other shares.", "zero_of_the_shifts": "The blank only adds HfO₂ to HfO₂, which should shift nothing, yet its vacuum step lies 0.26 ± 0.05 V from that of the stack with no layer, for an unknown cause. So the zero of these shifts is unsure by about that much, and those from the blank were mostly more negative than the measured ones.", "threshold_shift_of_all_cells_V": {"mean": -0.927, "standard_error": 0.08, "cells": 128, "mean_from_the_stack_with_no_layer": -0.662}, "r2SCAN": {"vacuum_step_hafnia_less_silica_eV": 0.973, "slab_gap_eV": 2.324, "highest_filled_state_shares": {"O": 0.94, "Si": 0.0, "Hf": 0.06, "Ti": 0.0, "Sr": 0.0}, "lowest_empty_state_shares": {"O": 0.42, "Si": 0.08, "Hf": 0.01, "Ti": 0.42, "Sr": 0.08}, "threshold_shift_V": -2.075, "largest_force_left_eV_per_angstrom": 0.115, "dopants": {"Sr": {"effective_coordination_number": 4.99, "oxygen_bond_angstrom": 2.499, "share_of_its_oxygens_on_Si": 0.57, "share_of_its_oxygens_on_Hf": 0.46}, "Ti": {"effective_coordination_number": 4.02, "oxygen_bond_angstrom": 1.846, "share_of_its_oxygens_on_Si": 0.14, "share_of_its_oxygens_on_Hf": 0.71}}, "Si_O_Si_bridges": 43, "oxygens_on_one_Si": 10, "O_O_bonds": 0}, "structure_from_the_learned_potentials": {"cell_angstrom": [10.5, 10.5, 29.0], "elements": "O Si O Si O O Si Si O Si O Si O O O O Si O O O O Si Si O O O Si O O O O O Si O O O O Si O O O O Si O O Si Si Si O O O Si O O Si O O O O O O Si Si O O O O O Si Si Si Si O O O O O Hf O Hf O Hf O O O O Hf O O O Hf O O O Hf Hf O O O O O Hf O O O Hf O O O O O Hf Hf Hf Hf Hf Hf O O Hf O O O O Hf Hf O Hf O O Hf O Hf O O O O Hf Hf Hf O O O O Ti O Ti O Sr O O O Sr O Sr O Sr Sr O Sr O O", "tags": "110001111000001110101000011001101010100010010100000011001001111111111100121211121111221212211211111221221222122112122122212212122222111122121211111111111111111111", "positions_angstrom": [[2.174, 10.036, 12.946], [5.521, 0.162, 10.587], [5.775, 4.204, 5.556], [0.482, 7.724, 6.199], [7.397, 4.171, 7.566], [2.952, 3.583, 9.947], [5.536, 8.291, 12.195], [2.614, 8.476, 12.83], [7.123, 5.052, 13.643], [7.151, 4.893, 6.119], [1.87, 5.605, 8.434], [2.647, 4.184, 8.445], [4.549, 8.046, 6.457], [10.038, 4.964, 7.43], [6.985, 2.677, 9.617], [6.773, 5.6, 10.994], [6.279, 6.707, 9.878], [0.224, 9.252, 5.655], [7.571, 7.697, 9.773], [6.677, 8.81, 7.57], [4.928, 1.641, 10.852], [1.114, 0.074, 6.107], [10.056, 5.0, 5.799], [2.691, 8.866, 8.36], [0.391, 0.531, 7.475], [0.927, 4.833, 12.177], [3.73, 2.751, 11.17], [0.072, 7.45, 7.774], [1.223, 1.496, 5.326], [10.237, 5.72, 9.941], [0.165, 1.144, 12.172], [8.544, 4.627, 5.295], [2.781, 9.302, 9.903], [0.797, 4.043, 5.319], [2.627, 1.892, 11.969], [3.434, 2.932, 5.61], [6.809, 10.286, 9.715], [5.918, 7.465, 7.088], [4.088, 4.281, 7.709], [10.306, 6.548, 5.317], [1.974, 7.363, 13.744], [8.363, 1.619, 7.66], [0.286, 5.98, 8.455], [9.382, 3.441, 11.269], [2.669, 10.062, 6.161], [0.347, 3.554, 15.993], [9.507, 0.617, 8.283], [7.537, 9.067, 8.915], [5.611, 6.534, 8.38], [2.092, 7.518, 6.147], [8.942, 9.605, 8.388], [4.738, 3.371, 6.513], [8.15, 1.21, 11.981], [9.806, 1.225, 9.763], [7.131, 2.637, 8.05], [1.788, 3.089, 7.572], [9.059, 5.998, 12.192], [5.706, 2.26, 7.283], [6.842, 6.506, 6.151], [9.334, 4.267, 15.854], [4.277, 9.854, 9.991], [9.442, 1.771, 11.234], [7.485, 6.062, 12.466], [5.159, 7.469, 10.833], [4.381, 3.867, 12.078], [2.546, 8.185, 11.146], [4.253, 8.193, 13.178], [1.754, 10.468, 10.352], [1.636, 0.639, 11.838], [10.081, 4.942, 11.398], [1.808, 2.898, 5.935], [3.081, 8.616, 6.795], [7.301, 8.4, 18.016], [2.041, 9.053, 23.701], [8.678, 0.792, 15.873], [5.541, 9.051, 23.697], [3.681, 3.136, 17.665], [0.289, 6.933, 19.583], [9.04, 8.014, 19.855], [3.792, 2.654, 23.263], [2.029, 10.008, 16.17], [3.849, 1.725, 19.583], [5.26, 0.171, 20.027], [3.747, 5.655, 17.992], [3.794, 4.123, 21.872], [7.293, 4.122, 21.881], [5.497, 4.315, 18.222], [2.05, 6.61, 23.646], [2.062, 8.038, 19.647], [0.29, 4.126, 21.885], [7.29, 2.649, 23.268], [9.051, 5.532, 20.015], [5.434, 2.878, 19.515], [9.04, 6.609, 23.653], [3.817, 6.971, 19.578], [0.226, 1.64, 19.583], [1.99, 2.81, 19.628], [7.316, 5.509, 18.118], [2.047, 5.515, 19.972], [2.044, 3.802, 23.693], [7.295, 1.397, 21.682], [2.108, 9.566, 18.235], [3.799, 6.651, 21.687], [0.283, 1.4, 21.687], [0.345, 3.101, 17.608], [5.544, 5.24, 22.169], [0.288, 9.372, 21.887], [7.294, 6.65, 21.69], [0.215, 5.606, 18.062], [3.789, 9.371, 21.881], [9.039, 3.8, 23.701], [9.029, 4.321, 18.332], [2.062, 4.318, 18.254], [3.792, 7.902, 23.274], [0.22, 0.272, 15.793], [0.29, 7.905, 23.281], [9.041, 5.241, 22.177], [1.96, 0.231, 19.933], [5.542, 1.357, 23.633], [7.291, 7.902, 23.277], [3.79, 1.396, 21.681], [9.376, 0.123, 20.075], [7.293, 9.369, 21.883], [5.542, 6.607, 23.647], [9.007, 9.517, 18.515], [0.289, 2.653, 23.271], [5.492, 5.546, 19.942], [5.542, 10.485, 22.164], [0.293, 6.652, 21.695], [9.039, 9.053, 23.705], [2.039, 10.489, 22.17], [5.538, 3.799, 23.694], [7.262, 6.931, 19.575], [5.847, 9.881, 12.037], [7.252, 3.176, 17.269], [9.206, 2.882, 19.585], [2.039, 1.361, 23.638], [9.039, 10.489, 22.171], [5.578, 9.672, 18.368], [2.044, 5.242, 22.171], [0.706, 2.179, 15.18], [9.037, 1.358, 23.644], [0.147, 0.366, 17.858], [5.527, 8.068, 19.753], [7.187, 1.307, 16.712], [5.634, 4.86, 16.03], [7.14, 4.06, 15.418], [7.403, 0.414, 18.264], [7.98, 10.213, 13.792], [9.984, 9.243, 14.808], [1.571, 4.648, 15.993], [3.874, 8.352, 17.809], [0.221, 7.018, 15.619], [5.779, 0.216, 16.28], [3.649, 1.457, 15.873], [3.743, 0.41, 18.031], [6.747, 3.152, 11.863], [2.893, 5.692, 11.646], [6.883, 7.588, 12.819], [4.065, 6.731, 15.901], [6.708, 2.494, 14.803], [0.214, 8.34, 17.879]]}, "structure_after_r2SCAN": {"cell_angstrom": [10.5, 10.5, 29.0], "elements": "O Si O Si O O Si Si O Si O Si O O O O Si O O O O Si Si O O O Si O O O O O Si O O O O Si O O O O Si O O Si Si Si O O O Si O O Si O O O O O O Si Si O O O O O Si Si Si Si O O O O O Hf O Hf O Hf O O O O Hf O O O Hf O O O Hf Hf O O O O O Hf O O O Hf O O O O O Hf Hf Hf Hf Hf Hf O O Hf O O O O Hf Hf O Hf O O Hf O Hf O O O O Hf Hf Hf O O O O Ti O Ti O Sr O O O Sr O Sr O Sr Sr O Sr O O", "tags": "110001111000001110101000011001101010100010010100000011001001111111111100121211121111221212211211111221221222122112122122212212122222111122121211111111111111111111", "positions_angstrom": [[2.213, 10.158, 12.852], [5.54, 0.244, 10.506], [5.775, 4.204, 5.556], [0.482, 7.724, 6.199], [7.397, 4.171, 7.566], [2.926, 3.585, 9.928], [5.509, 8.35, 12.11], [2.599, 8.602, 12.736], [7.06, 5.199, 13.464], [7.151, 4.893, 6.119], [1.87, 5.605, 8.434], [2.647, 4.184, 8.445], [4.549, 8.046, 6.457], [10.038, 4.964, 7.43], [6.972, 2.656, 9.609], [6.822, 5.624, 10.901], [6.274, 6.73, 9.852], [0.224, 9.252, 5.655], [7.576, 7.708, 9.762], [6.677, 8.81, 7.57], [4.911, 1.696, 10.816], [1.114, 0.074, 6.107], [10.056, 5.0, 5.799], [2.691, 8.866, 8.36], [0.391, 0.531, 7.475], [0.942, 4.818, 12.097], [3.758, 2.838, 11.149], [0.072, 7.45, 7.774], [1.223, 1.496, 5.326], [10.203, 5.74, 9.913], [0.218, 1.265, 12.087], [8.544, 4.627, 5.295], [2.833, 9.422, 9.85], [0.797, 4.043, 5.319], [2.69, 2.021, 12.037], [3.434, 2.932, 5.61], [6.854, 10.314, 9.698], [5.918, 7.465, 7.088], [4.088, 4.281, 7.709], [10.306, 6.548, 5.317], [1.922, 7.47, 13.59], [8.363, 1.619, 7.66], [0.286, 5.98, 8.455], [9.338, 3.487, 11.23], [2.669, 10.062, 6.161], [0.197, 3.818, 15.558], [9.507, 0.617, 8.283], [7.537, 9.067, 8.915], [5.611, 6.534, 8.38], [2.092, 7.518, 6.147], [8.942, 9.605, 8.388], [4.738, 3.371, 6.513], [8.154, 1.232, 11.961], [9.805, 1.248, 9.742], [7.131, 2.637, 8.05], [1.788, 3.089, 7.572], [9.104, 6.076, 12.145], [5.706, 2.26, 7.283], [6.842, 6.506, 6.151], [9.19, 4.54, 15.436], [4.352, 9.922, 9.813], [9.429, 1.81, 11.213], [7.52, 6.178, 12.333], [5.137, 7.496, 10.772], [4.429, 3.995, 11.98], [2.567, 8.315, 11.07], [4.233, 8.246, 13.104], [1.886, 10.662, 10.28], [1.695, 0.788, 11.78], [10.077, 4.961, 11.368], [1.808, 2.898, 5.935], [3.081, 8.616, 6.795], [7.162, 8.687, 17.473], [1.873, 9.392, 23.202], [8.567, 0.97, 15.637], [5.374, 9.389, 23.198], [3.526, 3.4, 17.21], [0.138, 7.258, 19.103], [8.878, 8.343, 19.339], [3.624, 2.992, 22.764], [1.915, 10.309, 15.671], [3.676, 1.998, 19.095], [5.056, 0.454, 19.527], [3.583, 5.907, 17.572], [3.626, 4.462, 21.373], [7.126, 4.46, 21.382], [5.318, 4.596, 17.824], [1.882, 6.948, 23.147], [1.904, 8.368, 19.17], [0.123, 4.464, 21.386], [7.123, 2.987, 22.769], [8.884, 5.869, 19.512], [5.254, 3.166, 19.093], [8.873, 6.948, 23.154], [3.65, 7.284, 19.111], [0.086, 1.944, 19.1], [1.838, 3.127, 19.181], [7.167, 5.8, 17.594], [1.868, 5.848, 19.483], [1.877, 4.14, 23.194], [7.128, 1.735, 21.183], [1.954, 9.874, 17.756], [3.632, 6.99, 21.188], [0.116, 1.738, 21.188], [0.204, 3.375, 17.164], [5.376, 5.579, 21.67], [0.121, 9.71, 21.388], [7.127, 6.988, 21.192], [0.067, 5.905, 17.584], [3.622, 9.71, 21.382], [8.872, 4.139, 23.202], [8.89, 4.618, 17.892], [1.908, 4.595, 17.815], [3.625, 8.241, 22.775], [0.11, 0.519, 15.319], [0.123, 8.243, 22.782], [8.874, 5.58, 21.678], [1.835, 0.557, 19.431], [5.375, 1.696, 23.134], [7.124, 8.24, 22.778], [3.623, 1.735, 21.182], [9.233, 0.442, 19.552], [7.126, 9.707, 21.384], [5.375, 6.946, 23.148], [8.857, 9.834, 18.008], [0.122, 2.992, 22.772], [5.352, 5.869, 19.458], [5.375, 10.824, 21.665], [0.126, 6.99, 21.196], [8.872, 9.391, 23.206], [1.872, 10.827, 21.671], [5.371, 4.138, 23.195], [7.12, 7.237, 19.067], [5.759, 9.945, 11.955], [7.121, 3.42, 16.933], [9.078, 3.196, 19.14], [1.872, 1.7, 23.139], [8.872, 10.827, 21.672], [5.391, 9.93, 17.894], [1.877, 5.58, 21.672], [0.511, 2.449, 14.734], [8.87, 1.697, 23.145], [0.082, 0.644, 17.375], [5.382, 8.362, 19.248], [7.036, 1.56, 16.359], [5.412, 5.05, 15.628], [6.969, 4.274, 15.18], [7.171, 0.687, 17.903], [7.673, 10.237, 13.785], [9.829, 9.449, 14.409], [1.428, 4.905, 15.537], [3.696, 8.608, 17.32], [-0.041, 7.18, 15.273], [5.711, 0.409, 15.778], [3.563, 1.736, 15.395], [3.615, 0.684, 17.51], [6.763, 3.206, 11.895], [2.883, 5.783, 11.731], [6.905, 7.701, 12.672], [3.792, 6.912, 15.488], [6.568, 2.7, 14.498], [0.073, 8.627, 17.387]]}, "run_times": ["melt and quench of 2 cells with the learned potential PET-MAD, 64 runs (162 atoms): 2,042 to 5,028 s each on 4 vCPUs (AMD EPYC, Intel Xeon).", "r²SCAN relaxation, 128 runs (162 atoms): 118 to 1,230 s each on 16 vCPUs (AMD EPYC, Intel Xeon).", "HSE06 single point, 4 runs (162 atoms): 370 to 527 s each on 16 vCPUs (AMD EPYC)."]}